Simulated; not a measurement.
{"formula": "K2Ca2Si2O7", "space_group": "P-31m", "property": "electric field gradients and quadrupole couplings", "method": {"name": "r²SCAN", "program": "dft", "known_error": "In our tests on 74 crystals, 83 quadrupole couplings of various elements lay typically 10% from the measured ones, and within 25% four times in five, though small ones can be far off."}, "notes": ["The gradients are for atoms at rest. Vzz is the tensor's principal value of largest size. A coupling is the size of eQVzz/h, for the isotope's tabulated quadrupole moment Q (Stone, IAEA, INDC(NDS)-0833, 2021). A site's number counts its element's sites in the structure's order.", "The remaining notes are on the crystal's structure and ground state.", "The gap in r²SCAN is typically 20 to 30% too narrow, by our tests."], "structure": {"cell": {"a": 5.41, "c": 6.893}, "sites": [["K", "2c", "1/3", "2/3", 0], ["Ca", "2d", "1/3", "2/3", 0.5], ["Si", "2e", 0, 0, 0.2426], ["O", "1a", 0, 0, 0], ["O", "6k", 0.2915, 0, 0.3027]], "relaxed_in": "r²SCAN", "starting_structure": "a calculated one, made by putting other elements into a structure from the Materials Project or the Crystallography Open Database and relaxing it with the learned potential PET-OMat"}, "values": {"sites": {"K": {"Vzz_1e21_V_per_m2": -3.51, "asymmetry": 0.0, "Vzz_axis": "along c", "isotope": "39K", "quadrupole_coupling_size_MHz": 5.12, "highest_NQR_line_MHz": 2.56}, "Ca": {"Vzz_1e21_V_per_m2": -0.78, "asymmetry": 0.0, "isotope": "43Ca", "quadrupole_coupling_size_MHz": 0.766, "highest_NQR_line_MHz": 0.164}, "Si": {"Vzz_1e21_V_per_m2": 3.84, "asymmetry": 0.0}, "O1": {"Vzz_1e21_V_per_m2": 8.42, "asymmetry": 0.0, "isotope": "17O", "quadrupole_coupling_size_MHz": 5.21, "highest_NQR_line_MHz": 1.56}, "O2": {"Vzz_1e21_V_per_m2": 4.86, "asymmetry": 0.09, "isotope": "17O", "quadrupole_coupling_size_MHz": 3.01, "highest_NQR_line_MHz": 0.902}}}, "ground_state": {"method": "r²SCAN", "program": "dft", "energy_above_hull_meV_per_atom": 11, "magnetic_order": "none"}, "run_times": {"this_property": ["r²SCAN single point with electric field gradients (13 atoms, 294 k-points): 11 s on 4 vCPUs (Intel Xeon)."]}}